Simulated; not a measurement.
{"series": "Si(CH3)2(CHCH2)*, on the clean faces of conductors", "what_changes": "the face", "about": "These values are gathered from the members' own records, and the series may have further members that aren't given here. A pair of members is compared in the methods that have both. The methods disagree on it if two put it in opposite orders, each by more than any stated margin, and it's otherwise too close to tell if one is within that margin. Signs are counted likewise. A percentage is null where the mean size is within the margin. Agreement between methods doesn't show that they're right.", "quantities": [{"quantity": "the energy of 4 CH4(g) + SiH4(g) → Si(CH3)2(CHCH2)* + 5.5 H2(g), in eV", "methods_and_checks": ["Plane-wave PAW DFT. rev-vdW-DF2 made the structures and vibrations, from starts that learned potentials proposed, and r²SCAN+rVV10, optB88-vdW and RPBE are single points on those structures. optB88-vdW is close kin to rev-vdW-DF2, so their agreement shows little, and RPBE has no dispersion, so it binds large fragments too weakly. A star marks what is adsorbed. Each fragment is alone in its cell on a clean face, where a film that grows is crowded and rough. Energies are electronic, with no zero-point energy unless they say so. Against 9 binding energies of H, O and small molecules on Ru, Rh and Ir, derived from measurements, the mean absolute error was 0.33 eV (29% of the mean size) in rev-vdW-DF2, 0.49 (43%) in r²SCAN+rVV10, 0.33 (29%) in optB88-vdW and 0.29 (25%) in RPBE. In rev-vdW-DF2, all of them were too strong. RPBE's error is mostly that of NH₃ and two alkanes, which it binds too weakly or not at all. In rev-vdW-DF2, 7 differences between them of over 0.2 eV (0.61 on average) were 25% off, and 100% had the right sign. So rev-vdW-DF2 missed our pass mark (0.2 eV and 25%, with differences under 50% off and 85% right in sign). Trends between faces are barely tested. No measured case had a halogen, a precursor or a large ligand, or was on Mo or a compound."], "members": [{"member": "Cu(111)", "rev-vdW-DF2": 2.07, "r²SCAN+rVV10": 2.05, "optB88-vdW": 2.03, "RPBE": 3.69}, {"member": "η₂-CuAl(001)", "rev-vdW-DF2": 1.31, "r²SCAN+rVV10": 1.68, "optB88-vdW": 1.12, "RPBE": 2.71}, {"member": "θ-CuAl₂(001)", "rev-vdW-DF2": 1.62, "r²SCAN+rVV10": 1.83, "optB88-vdW": 1.48, "RPBE": 2.92}, {"member": "θ-CuAl₂(101)", "rev-vdW-DF2": 2.18, "r²SCAN+rVV10": 2.32, "optB88-vdW": 2.12, "RPBE": 3.64}], "agreement": {"margin": 0.05, "all methods but RPBE": {"on_each_member's_sign": {"agree": 4, "disagree": 0}, "on_each_pair's_order": {"agree": 6, "disagree": 0}}, "all methods": {"on_each_member's_sign": {"agree": 4, "disagree": 0}, "on_each_pair's_order": {"agree": 5, "disagree": 0, "too_close_to_tell": 1}}, "r²SCAN+rVV10 against rev-vdW-DF2": {"on_each_member's_sign": {"agree": 4, "disagree": 0}, "on_each_pair's_order": {"agree": 6, "disagree": 0}, "mean_difference": 0.175, "mean_absolute_difference_as_percent_of_the_mean_size": 10.3, "mean_absolute_difference_in_changes_between_members_as_percent_of_their_mean_size": 40.5}, "optB88-vdW against rev-vdW-DF2": {"on_each_member's_sign": {"agree": 4, "disagree": 0}, "on_each_pair's_order": {"agree": 6, "disagree": 0}, "mean_difference": -0.108, "mean_absolute_difference_as_percent_of_the_mean_size": 6.0, "mean_absolute_difference_in_changes_between_members_as_percent_of_their_mean_size": 17.3}, "RPBE against rev-vdW-DF2": {"on_each_member's_sign": {"agree": 4, "disagree": 0}, "on_each_pair's_order": {"agree": 5, "disagree": 0, "too_close_to_tell": 1}, "mean_difference": 1.44, "mean_absolute_difference_as_percent_of_the_mean_size": 80.5, "mean_absolute_difference_in_changes_between_members_as_percent_of_their_mean_size": 33.3}}}]}